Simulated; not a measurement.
{"formula": "TaNb14V", "space_group": "P4/mmm", "property": "magnetic ground state among collinear orders", "method": {"name": "r²SCAN", "program": "dft", "known_error": "On metals of V to Ni other than oxides and halides in our tests, it told rightly whether a magnet has a net moment or is an antiferromagnet in 82 of 96, made strong magnets' net moments 14% too large on average, and gave moments to 13 of 22 that have no magnetic order. Its competing phases and elements may have used any of our builds. Put on one zero, their energies agreed within 0.13 meV per atom in nine of ten, but about one magnetic run in fifty ended in another state."}, "notes": ["The moments are spins alone, and a site's is that within a sphere whose radius is about 0.4 of its atom's shortest bond.", "A label such as Nb5 counts that element's sites, in the structure's order.", "The values with spin–orbit coupling rest on a further run, with no atom moved and the spins started along c. All the others leave it out.", "Plain r²SCAN's moments in the antiferromagnetic metals that we tested were about right where the measured ones are large, but 1 to 2 μB too high where those are about 2 μB or less. Plain r²SCAN also gives moments, small or large, to many metals that have no magnetic order."], "caution": "Some of these results are doubtful; see the notes after them.", "structure": {"cell": {"a": 6.588, "c": 6.58}, "sites": [["Ta", "1a", 0, 0, 0], ["Nb", "1b", 0, 0, 0.5], ["Nb", "1d", 0.5, 0.5, 0.5], ["Nb", "2e", 0, 0.5, 0.5], ["Nb", "2f", 0, 0.5, 0], ["Nb", "8r", 0.2513, 0.2513, 0.2492], ["V", "1c", 0.5, 0.5, 0]], "relaxed_in": "r²SCAN", "starting_structure": "a calculated one from the Alexandria database"}, "values": {"magnetic_order": "antiferromagnetic", "kind_of_order_is_decided_in_this_method": true, "net_moment_μB_per_formula_unit": 0.0, "site_moments_μB": {"Nb5": [0.08, -0.08], "V": [1.78, -1.78]}, "with_spin_orbit": {"sizes_of_spin_moments_μB": {"V": 1.77}}, "without_it_on_the_same_k_points": {"sizes_of_spin_moments_μB": {"V": 1.78}}, "list_of_orders": [{"order": "the ground state's order (spins opposed in all of the V–V pairs at 6.59 Å)", "energy_meV_per_magnetic_atom": -116}, {"order": "spins opposed in 2/3 of the V–V pairs at 6.59 Å", "energy_meV_per_magnetic_atom": -83}, {"order": "spins opposed in 1/3 of the V–V pairs at 6.59 Å", "energy_meV_per_magnetic_atom": -37}, {"order": "parallel spins", "energy_meV_per_magnetic_atom": 0}]}, "ground_state": {"method": "r²SCAN", "program": "dft", "energy_above_hull_meV_per_atom": 19}, "notes_on_the_results": {"notes": ["By their coarse meshes of k-points, the list's energies can be several meV off.", "Spins are opposed in all of the V–V pairs at 6.59 Å and in none at 9.31 Å. The spins form alternating (111) layers, 3.8 Å apart.", "This is the lowest state found from seven collinear starts. The list's distances and energies, per V, are from rougher runs with fewer k-points, on the structure relaxed from parallel spins. With the full k-points, and relaxed only where that promised a gain, this state lies 107 meV per V below parallel spins. Relaxing this order promised next to no gain, so its structure is the one to which the parallel start relaxed. The list leaves out further states, from −77 up."]}}